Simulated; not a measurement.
{"material": "amorphous Hf₉₄Nb₆ oxide", "family": "optical oxide films and glasses", "design": {"base": "Hf", "second": "Nb", "second_percent": 6, "third": null, "third_percent": 0, "fourth": null, "fourth_percent": 0}, "nominal_atomic_percent": {"Hf": 31.02, "Nb": 1.98, "O": 67.0}, "method": "One cell of this glass, which learned potentials quenched from the melt and DFT then relaxed. One cell's values scatter about the glass's. Springs kept the hot anions from pairing. So fast a quench leaves more disorder than a real glass has, and the composition may really crystallise or unmix. VASP then calculated the cells in r²SCAN+rVV10 at one k-point, without spin. A cell counts as relaxed if no force is over 0.15 eV/Å. A learned potential proposes how the ions follow a strain or a field, and directions in which it slides are pinned. That can leave one cell's modulus a fifth too high. The moduli are Voigt's averages, an upper bound. Neighbours are counted within 1.32 times the cation's usual distance to its three nearest anions, and their means are over the cations. The mean bond length averages each kind of bond's median. The formation energy is from the elements' crystals and molecules, whose runs had their own cutoff and k-meshes, with no correction. The electrons' responses are plain r²SCAN's. The spectrum is of independent electrons on a finer mesh, with the empty bands raised by HSE06's shift. Tauc's line is fitted where α is 30,000 to 200,000 per cm, and no gap is given where it ends well below the cells' lowest transitions. The index is at 633 nm, from ε∞ in a finite field, with that spectrum's dispersion.", "check_against_measurements": {"summary": "Against measurements on dense films and bulk glasses of oxides and oxynitrides, this method's mean error, and its root-mean-square error in a change, were: density 1% low and 5% (45 cases); Young's modulus 18% low and 21% (29 cases); index 1% high and 3% (34 cases); dielectric constant κ 3% low and 37% (76 cases); Tauc gap 13% low and 23% (31 cases, and 1 with no value). Over amorphous materials of all sorts, they were 1% high and 2% for 50 bond lengths, and 1% high and 13% for 53 coordination numbers. No formation energy or thermal conductivity was compared.", "properties": {"density": {"bar": "met", "least_change_taken_as_resolved": "12%"}, "Young's modulus": {"bar": "missed, with an error in a change of 21% (23% among films), against a bar of 11% and 64% for predicting no change", "least_change_taken_as_resolved": "26%"}, "refractive index": {"bar": "missed, with an error in a change of 4.1% among films, against a bar of 3.5% and 19% for predicting no change", "least_change_taken_as_resolved": "7%"}, "dielectric constant κ": {"bar": "missed, with an error in a change of 37% (45% among films), against a bar of 15% and 90% for predicting no change", "least_change_taken_as_resolved": "57%"}, "Tauc gap": {"bar": "missed, with an error in a change of 23%, against a bar of 9% and 39% for predicting no change", "least_change_taken_as_resolved": "26%"}, "mean bond length": {"bar": "missed, with an error in a change of 2.7% among films, against a bar of 2% and 22% for predicting no change", "least_change_taken_as_resolved": "4%"}, "mean coordination number": {"bar": "missed, with an error in a change of 13% (15% among films), against a bar of 10% and 69% for predicting no change", "least_change_taken_as_resolved": "17%"}}}, "atoms_in_the_cell": {"Hf": 31, "Nb": 2, "O": 67}, "density_g_per_cm3": 9.007, "youngs_modulus_gpa": 140.08, "mean_coordination": 6.455, "mean_bond_length_angstrom": 2.096, "formation_energy_ev_per_atom": -3.667, "static_dielectric_constant": 17.928, "refractive_index": 2.09, "tauc_gap_ev": 4.686, "bulk_modulus_gpa": 119.324, "shear_modulus_gpa": 53.698, "electronic_dielectric_constant": 4.237, "hse06_gap_between_levels_at_gamma_ev": 4.133, "failures": [], "structure_from_the_learned_potential": {"cubic_cell_side_angstrom": 10.826, "positions_angstrom": {"Hf": [[10.035, 7.14, 4.861], [1.536, 7.28, 10.437], [8.253, 2.058, 4.674], [5.888, 2.676, 6.784], [10.335, 4.015, 2.893], [1.757, 10.255, 8.837], [7.151, 1.807, 10.268], [4.594, 2.266, 1.366], [4.926, 6.702, 1.738], [9.679, 9.91, 10.383], [10.189, 4.511, 10.325], [3.722, 2.817, 8.937], [9.496, 6.999, 1.51], [6.968, 8.049, 6.856], [4.218, 5.831, 7.694], [3.722, 10.57, 6.083], [0.864, 4.378, 7.453], [3.166, 4.22, 4.584], [2.394, 4.722, 1.633], [1.447, 1.873, 0.097], [0.123, 9.646, 2.894], [6.846, 5.245, 5.106], [9.967, 6.993, 8.144], [3.767, 9.864, 1.606], [9.574, 10.177, 7.098], [7.519, 10.167, 1.786], [9.121, 2.517, 8.003], [4.427, 8.461, 9.418], [2.824, 7.532, 4.373], [7.292, 7.352, 9.883], [0.701, 1.451, 5.565]], "Nb": [[6.405, 10.223, 4.622], [7.033, 4.525, 1.867]], "O": [[7.717, 0.004, 10.663], [5.231, 4.071, 8.134], [9.248, 6.491, 10.228], [4.67, 10.714, 4.214], [9.658, 4.515, 8.287], [3.03, 7.193, 8.713], [6.834, 2.656, 1.334], [0.595, 5.736, 0.888], [10.213, 2.557, 4.224], [2.529, 1.032, 5.218], [2.414, 1.326, 9.173], [7.128, 1.957, 8.252], [10.166, 8.303, 6.547], [6.982, 6.278, 0.902], [2.78, 4.435, 8.134], [0.924, 7.737, 3.915], [3.05, 3.35, 0.167], [3.131, 6.0, 5.749], [7.839, 3.812, 3.577], [3.458, 3.158, 2.822], [5.476, 9.258, 6.073], [2.773, 8.935, 5.671], [9.497, 0.54, 8.786], [5.159, 2.106, 10.189], [5.517, 0.298, 1.578], [0.461, 3.151, 1.335], [7.754, 0.535, 3.44], [4.274, 1.645, 7.3], [0.685, 5.953, 9.097], [10.764, 5.891, 6.384], [5.41, 6.578, 9.291], [1.316, 4.618, 3.386], [10.716, 10.692, 4.526], [3.146, 6.405, 0.649], [2.044, 9.816, 2.539], [8.049, 6.824, 5.395], [9.678, 5.853, 3.312], [8.817, 2.901, 10.071], [0.627, 0.094, 10.506], [9.143, 1.21, 6.276], [7.928, 9.621, 5.951], [5.715, 6.448, 6.37], [8.96, 4.637, 1.274], [8.881, 8.852, 8.712], [7.752, 3.602, 6.151], [7.918, 6.65, 8.071], [3.606, 9.884, 8.137], [8.254, 8.516, 0.616], [0.145, 2.529, 7.229], [0.784, 10.733, 7.134], [3.491, 5.77, 3.108], [4.104, 8.192, 2.881], [0.499, 8.603, 9.127], [6.313, 8.812, 8.684], [9.376, 8.307, 3.135], [2.815, 9.138, 10.621], [5.222, 8.423, 0.529], [6.512, 1.266, 5.477], [9.594, 10.568, 1.591], [6.262, 5.791, 3.255], [1.749, 3.514, 5.745], [5.113, 3.958, 5.309], [0.11, 8.293, 0.866], [3.058, 0.954, 1.079], [0.765, 3.307, 9.592], [5.182, 4.51, 1.305], [6.665, 9.023, 3.215]]}}, "structure_relaxed_by_dft": {"cubic_cell_side_angstrom": 10.778, "positions_angstrom": {"Hf": [[9.972, 7.127, 4.832], [1.537, 7.258, 10.403], [8.217, 2.017, 4.623], [5.851, 2.636, 6.749], [10.303, 3.99, 2.884], [1.758, 10.201, 8.819], [7.125, 1.785, 10.204], [4.601, 2.27, 1.362], [4.924, 6.696, 1.763], [9.63, 9.873, 10.308], [10.151, 4.487, 10.275], [3.703, 2.809, 8.906], [9.458, 6.959, 1.504], [6.942, 8.026, 6.827], [4.201, 5.808, 7.677], [3.691, 10.515, 6.055], [0.866, 4.362, 7.418], [3.153, 4.182, 4.565], [2.409, 4.712, 1.626], [1.454, 1.858, 0.109], [0.119, 9.603, 2.877], [6.822, 5.213, 5.108], [9.929, 6.948, 8.1], [3.779, 9.853, 1.671], [9.542, 10.141, 7.036], [7.502, 10.084, 1.763], [9.038, 2.555, 7.914], [4.41, 8.44, 9.407], [2.792, 7.475, 4.374], [7.271, 7.313, 9.83], [0.708, 1.445, 5.548]], "Nb": [[6.35, 10.16, 4.565], [7.015, 4.515, 1.874]], "O": [[7.676, 10.76, 10.607], [5.22, 4.045, 8.098], [9.218, 6.449, 10.179], [4.599, 10.601, 4.124], [9.622, 4.53, 8.231], [3.01, 7.177, 8.683], [6.826, 2.656, 1.323], [0.604, 5.707, 0.89], [10.177, 2.52, 4.194], [2.538, 1.043, 5.149], [2.413, 1.31, 9.145], [7.077, 1.892, 8.196], [10.133, 8.271, 6.511], [6.971, 6.265, 0.918], [2.77, 4.427, 8.113], [0.906, 7.712, 3.864], [3.043, 3.351, 0.159], [3.104, 5.947, 5.746], [7.793, 3.785, 3.584], [3.449, 3.146, 2.807], [5.435, 9.228, 6.044], [2.722, 8.883, 5.667], [9.439, 0.536, 8.73], [5.142, 2.098, 10.145], [5.528, 0.322, 1.584], [0.457, 3.132, 1.324], [7.746, 0.481, 3.423], [4.233, 1.623, 7.261], [0.7, 5.927, 9.054], [10.713, 5.861, 6.326], [5.381, 6.55, 9.286], [1.322, 4.607, 3.383], [10.646, 10.61, 4.548], [3.15, 6.391, 0.655], [2.02, 9.846, 2.529], [8.004, 6.806, 5.37], [9.628, 5.817, 3.306], [8.754, 2.919, 9.987], [0.619, 0.099, 10.465], [9.088, 1.207, 6.233], [7.88, 9.588, 5.9], [5.684, 6.431, 6.351], [8.93, 4.611, 1.27], [8.819, 8.794, 8.641], [7.737, 3.564, 6.16], [7.872, 6.597, 8.027], [3.604, 9.843, 8.107], [8.236, 8.468, 0.59], [0.121, 2.519, 7.202], [0.804, 10.7, 7.111], [3.495, 5.742, 3.115], [4.049, 8.155, 2.901], [0.469, 8.568, 9.096], [6.277, 8.771, 8.648], [9.297, 8.279, 3.112], [2.791, 9.107, 10.59], [5.207, 8.423, 0.572], [6.433, 1.265, 5.383], [9.555, 10.531, 1.568], [6.242, 5.773, 3.261], [1.731, 3.48, 5.727], [5.103, 3.944, 5.284], [0.125, 8.256, 0.889], [3.07, 0.962, 1.077], [0.775, 3.292, 9.534], [5.159, 4.514, 1.299], [6.605, 8.937, 3.173]]}}, "run_times": ["melt and quench on the learned potential PET-MAD-S 1.6, 4 runs (100 atoms): 3,300 to 4,284 s each on 4 vCPUs (Intel Xeon).", "r²SCAN+rVV10 relaxation in VASP, 6 runs (100 atoms): 268 to 524 s each on 16 vCPUs (AMD EPYC, Intel Xeon).", "r²SCAN response to a field in VASP, 4 runs (100 atoms): 1,040 to 2,242 s each on 16 vCPUs (AMD EPYC, Intel Xeon).", "r²SCAN+rVV10 force constants in VASP, 4 runs (100 atoms): 522 to 935 s each on 16 vCPUs (AMD EPYC, Intel Xeon).", "r²SCAN+rVV10 elastic constants in VASP, 6 runs (100 atoms): 905 to 1,757 s each on 16 vCPUs (AMD EPYC, Intel Xeon).", "HSE06 levels in VASP, 4 runs (100 atoms): 203 to 335 s each on 16 vCPUs (AMD EPYC, Intel Xeon).", "r²SCAN optical spectrum in VASP, 4 runs (100 atoms): 559 to 708 s each on 16 vCPUs (AMD EPYC, Intel Xeon).", "melt and quench on the learned potential PET-MAD-S 1.6 (with VASP's single points, to correct its pressure), 2 runs (100 atoms): 9,085 to 9,542 s each on 4 vCPUs (AMD EPYC)."]}